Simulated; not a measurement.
{"property": "hyperfine couplings of a paramagnetic defect, as ESR and ENDOR would see them", "host": "θ-Al₂O₃", "formula": "Al2O3", "defect": "Mg on a site of Al next to N on a site of O", "symbol": "Mg_Al–N_O", "charge": 1, "spin_S": "1/2", "lies_on": "site 1 of O's 3 kinds (3 Al at a mean 1.83 Å in the crystal) and site 2 of Al's 2 kinds (6 O at a mean 1.93 Å in the crystal)", "method": "Every coupling is calculated by DFT, and not measured, in the plane-wave PAW program VASP 6.6.1 (a patched build), with the tensors as in Szász, Hornos, Marsman and Gali (Phys. Rev. B 88, 075202). Each is under its method's name: the screened hybrid HSE06; DD-PBE0, an unscreened hybrid with a share of 1/ε∞ = 0.332 of exact exchange (with ε∞ from r²SCAN in our DFT code); the meta-GGA r²SCAN; or the GGA PBEsol. With less exact exchange a trapped carrier tends to spread further. The cell has 190 sites, on r²SCAN's lattice from our DFT code, with the Γ point alone, a cutoff of 405 eV and the PAW files Al_GW, Mg_pv, N and O. The starting structure and the spin came from an earlier search over sites, shapes and spins, in r²SCAN and HSE06 in our DFT code. HSE06 relaxed it at that spin, aiming at forces under 0.05 eV/Å. Each method was then made self-consistent at that one structure and spin, from HSE06's orbitals. The contact term includes VASP's perturbative term for the core's polarisation at N and O, which VASP finds with a GGA's potential in every method. It leaves out the frozen core's polarisation at Al and Mg. The calculation is scalar-relativistic, with no spin–orbit coupling, and so has no g shift and no orbital term. It has no vibrations either. Nuclear spins, moments and abundances are from EasySpin's table, after Stone (IAEA INDC(NDS)-0658 and 0650).", "lab_check": "For nuclei other than transition-metal guests' own, the method passed its check against 73 measured couplings of 45 centres: HSE06's median error in a coupling's size was 7%, with 65 within 30%. DD-PBE0's was 7%, r²SCAN's 10% and PBEsol's 19%. HSE06's median error in 16 measured quadrupole couplings' sizes was 8%, and 58 of 71 centres had the point group of their source's model. Signs weren't checked, and many of the measured values were read from abstracts or from others' tables. Another 8 measured centres have no finished calculation.", "known_error": "In tests in HSE06 on a few centres, the largest coupling of the atom with the most spin changed by up to 7% in a cell twice as large (5 centres, in SiC, AlN, Si₃N₄ and HfO₂), by up to 3% with a higher cutoff and finer grids (9 centres), and by under 1% when relaxed further (10). In the first two of those tests, weaker couplings changed by up to 11% and 6%. All of those were at the Γ point. For five more centres in smaller cells of InGaZnO₄, In₂O₃ and ZnO, three of them at a mean-value point, the higher cutoff and finer grids changed none by over 4%. In narrower gaps the spin reaches further, and the errors are larger: for Se⁺ in Si, in PBEsol, 512 sites on a mesh changed the nearest Si's coupling by about 20%, and a weaker one by over a factor of two. Each PAW file was tested on a few small radicals or free ions, against all-electron X2C in PySCF in the same functional, with the coupling's operator by our own code. Each isotope below has VASP's error in a for the worst test with s-like spin, and for the worst with pure p or d spin, whose a comes from polarisation alone, where there was such a test. Those errors are percentages of the all-electron HSE06 value, and a positive one lies on the side away from zero. With p or d spin, much of r²SCAN's and PBEsol's difference from HSE06 in a is this error in the core's treatment, so b and the atoms' spins compare the functionals more fairly. The field gradients weren't tested in that way. Quadrupole couplings of B, Zn, Ga, Ge and In may be somewhat off. Searching 61 defects again, with three times the random moves, found a lower state at 7 of their 183 stable charges (4%).", "definitions": "Couplings are for H = S·A·I, with the state's whole spin S, and include the sign of the isotope's magnetic moment. The isotropic part a is the contact term. The axial part b is half of the dipolar principal value of largest size, so an axial tensor has a + 2b along its axis and a − b across it. At g = 2, 28.0 MHz splits a line by 1 mT. Vzz is the electric field gradient's principal value of largest size, and η is |Vxx − Vyy|/|Vzz|. In the methods other than HSE06, b and Vzz are from the principal values whose axes lie nearest to HSE06's. An atom's spin is the net spin, in electrons, of all the space that is nearer to it than to any other atom, so a vacancy's is shared among its neighbours. The parts by angular momentum are those within its PAW sphere, which misses much of a diffuse orbital and can take in some of a neighbour's. Places are in Å from the defect's middle. They and the axes are in the Cartesian frame of the primitive cell below. A small v is a vacancy.", "notes": ["The quadrupole coupling of Al may be somewhat too small, through its PAW file."], "structure_in_HSE06": {"in_words": "One Mg lies on a 6-fold site of Al, with 5 O at 1.94 to 2.08 Å. One N lies 0.84 Å from a 3-fold site of O, with 1 O at 1.38 Å and 2 Al at 1.91 to 2.10 Å. Those two atoms are 2.75 Å apart. Of the host's other atoms, these have drawn apart: O–Al from 1.87 to 2.95 Å.", "atoms_as_element_x_y_z_spin": ["Mg 0.44 1.03 -0.80 0.01", "N -0.44 -1.03 0.80 0.72", "O -1.70 -1.46 1.14 0.19", "Al 0.54 -0.54 2.37 0.00", "O 2.32 0.92 -0.30 0.00", "O 0.04 2.50 0.48 0.00", "O 0.55 2.52 -2.14 0.00", "O -1.49 0.90 -1.37 0.01", "O 0.56 -0.62 -2.06 0.00", "Al 0.40 -2.08 -0.82 0.00", "O 0.11 -3.49 0.40 0.03"]}, "spin_on_all_atoms_by_element": {"HSE06": {"Al": 0.01, "Mg": 0.01, "N": 0.72, "O": 0.27}, "DD-PBE0": {"Al": 0.0, "Mg": 0.01, "N": 0.73, "O": 0.25}, "r²SCAN": {"Al": 0.0, "Mg": 0.01, "N": 0.71, "O": 0.28}, "PBEsol": {"Al": 0.01, "Mg": 0.01, "N": 0.65, "O": 0.33}}, "isotopes": {"¹⁴N": {"I": "1", "γ/2π_MHz/T": 3.078, "Q_barn": 0.02044, "natural_abundance_percent": 99.632, "tests_on_radicals": {"with s-like spin": {"all_electron_a_in_HSE06_MHz": 127, "VASP's_error_percent": {"HSE06": 2, "r²SCAN": 13, "PBEsol": 5}}, "with pure p spin": {"all_electron_a_in_HSE06_MHz": 26.2, "VASP's_error_percent": {"HSE06": 6, "r²SCAN": 67, "PBEsol": 22}}, "VASP's_error_in_b_in_HSE06_percent": 3}}, "²⁵Mg": {"I": "5/2", "γ/2π_MHz/T": -2.608, "Q_barn": 0.199, "natural_abundance_percent": 10.0, "tests_on_radicals": {"with s-like spin": {"all_electron_a_in_HSE06_MHz": -177, "VASP's_error_percent": {"HSE06": 0, "r²SCAN": -6, "PBEsol": 0}}, "VASP's_error_in_b_in_HSE06_percent": 1}}, "¹⁷O": {"I": "5/2", "γ/2π_MHz/T": -5.774, "Q_barn": -0.0256, "natural_abundance_percent": 0.038, "tests_on_radicals": {"with s-like spin": {"all_electron_a_in_HSE06_MHz": -275, "VASP's_error_percent": {"HSE06": 3, "r²SCAN": 15, "PBEsol": 6}}, "with pure p spin": {"all_electron_a_in_HSE06_MHz": -58.8, "VASP's_error_percent": {"HSE06": 5, "r²SCAN": 69, "PBEsol": 19}}, "VASP's_error_in_b_in_HSE06_percent": 2}}, "²⁷Al": {"I": "5/2", "γ/2π_MHz/T": 11.103, "Q_barn": 0.1466, "natural_abundance_percent": 100.0, "tests_on_radicals": {"with s-like spin": {"all_electron_a_in_HSE06_MHz": 640, "VASP's_error_percent": {"HSE06": -1, "r²SCAN": -5, "PBEsol": 0}}, "with pure p spin": {"all_electron_a_in_HSE06_MHz": -118, "VASP's_error_percent": {"HSE06": 4, "r²SCAN": 11, "PBEsol": -4}}, "VASP's_error_in_b_in_HSE06_percent": 0}}}, "about_the_shells": "No symmetry was imposed on the runs. The approximate point group has those of the crystal's operations that keep the nearby atoms within 0.07 Å (0.2 Å in a flexible network, if its bonds match), and the main spins and their couplings within 15%, in HSE06 or on a mesh if one was run. Spins and tensors are averaged over it, since the supercell and its k-point often have less symmetry than the defect. Where they split like nuclei by more than that, the group found is too low. A shell is the nuclei of one element that lie about as far from the defect's middle and whose principal values match within about 5% of the largest, by symmetry or by chance. Its values are their mean, and its place, neighbours and axis are those of one of them. Only the defect's own atoms, those with the most spin and the most strongly coupled are given, and none that lies nearly as close to the defect's image in the next cell. The values are for one frozen structure, whose spin can be gathered on fewer atoms than ESR finds. A real centre that hops or tunnels between like distortions shows their average, and one on another of the host's sites may differ.", "approximate_point_group": "C1", "shells": [{"nucleus": "¹⁴N", "count": 1, "role": "the defect's own and the one with the most spin in HSE06", "place_Å": "-0.44 -1.03 0.80", "neighbours": "1 O at 1.38 Å and 2 Al at 1.91 to 2.10 Å", "spin_on_each_atom": {"HSE06": 0.716, "DD-PBE0": 0.734, "r²SCAN": 0.706, "PBEsol": 0.647}, "spin_in_its_sphere_in_HSE06": {"s": 0.02, "p": 0.481}, "isotropic_a_MHz": {"HSE06": 30.4, "DD-PBE0": 34.1, "r²SCAN": 52.5, "PBEsol": 18.9}, "core's_part_of_a_in_HSE06_MHz": -37.2, "axial_b_MHz": {"HSE06": 37.8, "DD-PBE0": 38.6, "r²SCAN": 38.2, "PBEsol": 33.6}, "principal_values_in_HSE06_MHz": [106, -8.23, -6.6], "axis_of_b_in_HSE06": "-0.37 0.88 -0.31", "quadrupole_coupling_eQVzz/h_MHz": {"HSE06": -6.85, "DD-PBE0": -6.96, "r²SCAN": -6.93, "PBEsol": -6.39}, "η_in_HSE06": 0.62}, {"nucleus": "²⁵Mg", "count": 1, "role": "the defect's own", "place_Å": "0.44 1.03 -0.80", "from_the_nearest_atom_with_the_most_spin_Å": 2.75, "neighbours": "5 O at 1.94 to 2.08 Å", "spin_on_each_atom": {"HSE06": 0.009, "DD-PBE0": 0.009, "r²SCAN": 0.008, "PBEsol": 0.01}, "spin_in_its_sphere_in_HSE06": {"p": 0.001, "d": 0.001}, "isotropic_a_MHz": {"HSE06": 0.15, "DD-PBE0": 0.18, "r²SCAN": 0.22, "PBEsol": -0.18}, "axial_b_MHz": {"HSE06": -0.33, "DD-PBE0": -0.33, "r²SCAN": -0.32, "PBEsol": -0.32}, "principal_values_in_HSE06_MHz": [-0.52, 0.49, 0.47], "axis_of_b_in_HSE06": "0.30 0.71 -0.64", "quadrupole_coupling_eQVzz/h_MHz": {"HSE06": 15.4, "DD-PBE0": 15.4, "r²SCAN": 15.2, "PBEsol": 14.3}, "η_in_HSE06": 0.36}, {"nucleus": "¹⁷O", "count": 1, "place_Å": "-1.70 -1.46 1.14", "from_the_nearest_atom_with_the_most_spin_Å": 1.38, "neighbours": "1 N at 1.38 Å and 2 Al at 1.86 to 2.23 Å", "spin_on_each_atom": {"HSE06": 0.192, "DD-PBE0": 0.184, "r²SCAN": 0.193, "PBEsol": 0.214}, "spin_in_its_sphere_in_HSE06": {"s": 0.004, "p": 0.153}, "isotropic_a_MHz": {"HSE06": -22.8, "DD-PBE0": -26.1, "r²SCAN": -34.4, "PBEsol": -10.5}, "core's_part_of_a_in_HSE06_MHz": 28.2, "axial_b_MHz": {"HSE06": -36.0, "DD-PBE0": -35.2, "r²SCAN": -35.1, "PBEsol": -37.2}, "principal_values_in_HSE06_MHz": [-94.7, 14.4, 12.0], "axis_of_b_in_HSE06": "-0.37 0.87 -0.33", "quadrupole_coupling_eQVzz/h_MHz": {"HSE06": -11.8, "DD-PBE0": -12.0, "r²SCAN": -11.9, "PBEsol": -10.9}, "η_in_HSE06": 0.18}, {"nucleus": "²⁷Al", "count": 1, "place_Å": "0.54 -0.54 2.37", "from_the_nearest_atom_with_the_most_spin_Å": 1.91, "neighbours": "3 O at 1.72 to 1.76 Å and 1 N at 1.91 Å", "spin_on_each_atom": {"HSE06": 0.003, "DD-PBE0": 0.002, "r²SCAN": 0.001, "PBEsol": 0.005}, "spin_in_its_sphere_in_HSE06": {"s": -0.003, "p": -0.003, "d": 0.003}, "isotropic_a_MHz": {"HSE06": -24.7, "DD-PBE0": -26.1, "r²SCAN": -26.4, "PBEsol": -21.3}, "axial_b_MHz": {"HSE06": 1.38, "DD-PBE0": 1.38, "r²SCAN": 1.27, "PBEsol": 1.34}, "principal_values_in_HSE06_MHz": [-26.3, -25.8, -21.9], "axis_of_b_in_HSE06": "0.45 0.73 0.52", "quadrupole_coupling_eQVzz/h_MHz": {"HSE06": 9.08, "DD-PBE0": 9.21, "r²SCAN": 8.58, "PBEsol": 8.58}, "η_in_HSE06": 0.64}, {"nucleus": "¹⁷O", "count": 1, "place_Å": "0.11 -3.49 0.40", "from_the_nearest_atom_with_the_most_spin_Å": 2.56, "neighbours": "3 Al at 1.76 to 1.88 Å", "spin_on_each_atom": {"HSE06": 0.025, "DD-PBE0": 0.024, "r²SCAN": 0.029, "PBEsol": 0.033}, "spin_in_its_sphere_in_HSE06": {"s": 0.001, "p": 0.021}, "isotropic_a_MHz": {"HSE06": -8.0, "DD-PBE0": -8.45, "r²SCAN": -9.38, "PBEsol": -6.31}, "core's_part_of_a_in_HSE06_MHz": 3.44, "axial_b_MHz": {"HSE06": -4.7, "DD-PBE0": -4.5, "r²SCAN": -5.3, "PBEsol": -5.48}, "principal_values_in_HSE06_MHz": [-17.4, -3.33, -3.26], "axis_of_b_in_HSE06": "0.02 0.99 0.11", "quadrupole_coupling_eQVzz/h_MHz": {"HSE06": 2.98, "DD-PBE0": 2.98, "r²SCAN": 2.84, "PBEsol": 2.81}, "η_in_HSE06": 0.45}, {"nucleus": "¹⁷O", "count": 1, "place_Å": "1.47 -1.99 2.46", "from_the_nearest_atom_with_the_most_spin_Å": 2.71, "neighbours": "3 Al at 1.73 to 1.87 Å", "spin_on_each_atom": {"HSE06": 0.021, "DD-PBE0": 0.02, "r²SCAN": 0.025, "PBEsol": 0.029}, "spin_in_its_sphere_in_HSE06": {"s": 0.001, "p": 0.018}, "isotropic_a_MHz": {"HSE06": -6.91, "DD-PBE0": -7.23, "r²SCAN": -7.95, "PBEsol": -5.84}, "core's_part_of_a_in_HSE06_MHz": 3.02, "axial_b_MHz": {"HSE06": -4.1, "DD-PBE0": -3.91, "r²SCAN": -4.7, "PBEsol": -5.02}, "principal_values_in_HSE06_MHz": [-15.1, -2.85, -2.76], "axis_of_b_in_HSE06": "0.64 -0.26 0.72", "quadrupole_coupling_eQVzz/h_MHz": {"HSE06": 3.78, "DD-PBE0": 3.8, "r²SCAN": 3.61, "PBEsol": 3.49}, "η_in_HSE06": 0.18}, {"nucleus": "²⁷Al", "count": 1, "place_Å": "0.40 -2.08 -0.81", "from_the_nearest_atom_with_the_most_spin_Å": 2.1, "neighbours": "5 O at 1.87 to 1.93 Å and 1 N at 2.10 Å", "spin_on_each_atom": {"HSE06": -0.001, "DD-PBE0": -0.001, "r²SCAN": -0.002, "PBEsol": 0.0}, "spin_in_its_sphere_in_HSE06": {"s": -0.001, "p": -0.002, "d": 0.001}, "isotropic_a_MHz": {"HSE06": -13.1, "DD-PBE0": -13.7, "r²SCAN": -14.4, "PBEsol": -11.3}, "axial_b_MHz": {"HSE06": 1.21, "DD-PBE0": 1.2, "r²SCAN": 1.03, "PBEsol": 1.15}, "principal_values_in_HSE06_MHz": [-14.4, -14.1, -10.6], "axis_of_b_in_HSE06": "-0.36 0.41 0.84", "quadrupole_coupling_eQVzz/h_MHz": {"HSE06": 3.53, "DD-PBE0": 3.63, "r²SCAN": 3.27, "PBEsol": 3.13}, "η_in_HSE06": 0.61}, {"nucleus": "¹⁷O", "count": 1, "place_Å": "-1.49 0.90 -1.37", "from_the_nearest_atom_with_the_most_spin_Å": 3.08, "neighbours": "3 Al at 1.78 to 2.02 Å and 1 Mg at 2.02 Å", "spin_on_each_atom": {"HSE06": 0.01, "DD-PBE0": 0.009, "r²SCAN": 0.012, "PBEsol": 0.014}, "spin_in_its_sphere_in_HSE06": {"p": 0.008}, "isotropic_a_MHz": {"HSE06": -2.81, "DD-PBE0": -2.92, "r²SCAN": -3.5, "PBEsol": -2.45}, "core's_part_of_a_in_HSE06_MHz": 1.35, "axial_b_MHz": {"HSE06": -1.91, "DD-PBE0": -1.83, "r²SCAN": -2.31, "PBEsol": -2.39}, "principal_values_in_HSE06_MHz": [-6.62, -0.93, -0.87], "axis_of_b_in_HSE06": "0.48 -0.49 0.72", "quadrupole_coupling_eQVzz/h_MHz": {"HSE06": 2.43, "DD-PBE0": 2.43, "r²SCAN": 2.39, "PBEsol": 2.31}, "η_in_HSE06": 0.55}], "agreement_between_methods": {"about": "Each is against HSE06. The overlap is 1 − Σ|s − s′|/Σ(|s| + |s′|) over all atoms, and is 1 where their spins are the same. The counts and the mean are over the shells above that have a principal value of 5 MHz or more in HSE06, and the mean is of the changes' sizes, in the principal value whose axis lies nearest to that of HSE06's largest.", "DD-PBE0": {"overlap_of_the_atoms'_spins": 0.98, "shells_with_the_same_sign_of_a": "7 of 7", "same_strongest_shell": true, "mean_change_in_the_largest_principal_value_percent": 3}, "r²SCAN": {"overlap_of_the_atoms'_spins": 0.98, "shells_with_the_same_sign_of_a": "7 of 7", "same_strongest_shell": true, "mean_change_in_the_largest_principal_value_percent": 14}, "PBEsol": {"overlap_of_the_atoms'_spins": 0.93, "shells_with_the_same_sign_of_a": "7 of 7", "same_strongest_shell": true, "mean_change_in_the_largest_principal_value_percent": 10}}, "host_crystal": {"space_group": "C2/m", "primitive_cell_Å": ["0.0000 2.9100 0.0000", "-1.3533 0.0000 5.4554", "5.9045 -1.4550 -0.0128"], "supercell_matrix": [[4, -1, 0], [1, -1, -2], [3, 2, 1]], "nearest_image_Å": 12.9}, "run_times": ["a rough start in PBEsol or PBEsol+U, an HSE06 relaxation, and the couplings in HSE06 and then in the three other methods, in VASP (190 atoms): 7,239 s on 16 vCPUs (AMD EPYC)."]}